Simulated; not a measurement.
{"series": "dissociative adsorption, as the crystal changes (reaction: Ge₂H₆(g) → Ge₂H₅* + H*; face: (110); cover of the other sites: H; site: two bonded surface atoms)", "what_changes": "the crystal", "about": "These values are gathered from the members' own records, and the series may have further members that aren't given here. A pair of members is compared in the methods that have both. The methods disagree on it if two put it in opposite orders, each by more than any stated margin, and it's otherwise too close to tell if one is within that margin. Signs are counted likewise. A percentage is null where the mean size is within the margin. Agreement between methods doesn't show that they're right.", "quantities": [{"quantity": "the barrier from the lowest earlier minimum on the surface to the saddle, in eV", "methods_and_checks": ["Plane-wave PAW DFT on slabs in the DFT code, with no zero-point terms. A learned potential proposed the structures, r²SCAN+rVV10 converged them, and any other method is a single point on those. This sort of step missed our check against measurements. Against 3 measured activation energies of hydrides' and HCl's sticking on Si(001) and Ge(001), with zero-point terms added and the lowest of our mechanisms for each, r²SCAN+rVV10 was off by 0.33 eV on average (98% of their mean size), and too low in each. On the same structures the error was 0.26 eV (77%) in HSE06-D3(BJ), 0.21 eV (62%) in rev-vdW-DF2, 0.19 eV (57%) in RPBE. An apparent activation energy of sticking is only a rough measure of the saddle's energy from the gas. RPBE has no dispersion term, so can put a state that dispersion binds, as it does a large adsorbed molecule, far too high. The methods' agreement is therefore also counted without it. A value “on a cluster” is a hybrid's on the slab, corrected to the named method on a cluster that is cut from it, and so isn't independent of that hybrid's."], "members": [{"member": "Ge, at two bonded surface atoms (bare Ge and bare Ge)", "r²SCAN+rVV10": 0.7, "HSE06-D3(BJ)": 0.74, "rev-vdW-DF2": 0.77, "RPBE": 0.76, "ωB97M-V on a cluster": 0.86}, {"member": "Si, at two bonded surface atoms (bare Si and bare Si)", "note": "Its own record lists a doubt.", "r²SCAN+rVV10": 0.36, "CCSD(T) on a cluster": 0.58, "HSE06-D3(BJ)": 0.42, "rev-vdW-DF2": 0.3, "RPBE": 0.27, "ωB97M-V on a cluster": 0.68}], "agreement": {"margin": 0.03, "all methods but RPBE and ωB97M-V on a cluster and CCSD(T) on a cluster": {"on_each_member's_sign": {"agree": 2, "disagree": 0}, "on_each_pair's_order": {"agree": 1, "disagree": 0}}, "all methods": {"on_each_member's_sign": {"agree": 2, "disagree": 0}, "on_each_pair's_order": {"agree": 1, "disagree": 0}}, "HSE06-D3(BJ) against r²SCAN+rVV10": {"on_each_member's_sign": {"agree": 2, "disagree": 0}, "on_each_pair's_order": {"agree": 1, "disagree": 0}, "mean_difference": 0.05, "mean_absolute_difference_as_percent_of_the_mean_size": 9.4, "mean_absolute_difference_in_changes_between_members_as_percent_of_their_mean_size": 5.9}, "rev-vdW-DF2 against r²SCAN+rVV10": {"on_each_member's_sign": {"agree": 2, "disagree": 0}, "on_each_pair's_order": {"agree": 1, "disagree": 0}, "mean_difference": 0.005, "mean_absolute_difference_as_percent_of_the_mean_size": 12.3, "mean_absolute_difference_in_changes_between_members_as_percent_of_their_mean_size": 38.2}, "RPBE against r²SCAN+rVV10": {"on_each_member's_sign": {"agree": 2, "disagree": 0}, "on_each_pair's_order": {"agree": 1, "disagree": 0}, "mean_difference": -0.015, "mean_absolute_difference_as_percent_of_the_mean_size": 14.2, "mean_absolute_difference_in_changes_between_members_as_percent_of_their_mean_size": 44.1}, "ωB97M-V on a cluster against r²SCAN+rVV10": {"on_each_member's_sign": {"agree": 2, "disagree": 0}, "on_each_pair's_order": {"agree": 1, "disagree": 0}, "mean_difference": 0.24, "mean_absolute_difference_as_percent_of_the_mean_size": 45.3, "mean_absolute_difference_in_changes_between_members_as_percent_of_their_mean_size": 47.1}}}, {"quantity": "the largest rise on the whole way from the reactants to the products, any desorption included, in eV", "methods_and_checks": ["Plane-wave PAW DFT on slabs in the DFT code, with no zero-point terms. A learned potential proposed the structures, r²SCAN+rVV10 converged them, and any other method is a single point on those. This sort of step missed our check against measurements. Against 3 measured activation energies of hydrides' and HCl's sticking on Si(001) and Ge(001), with zero-point terms added and the lowest of our mechanisms for each, r²SCAN+rVV10 was off by 0.33 eV on average (98% of their mean size), and too low in each. On the same structures the error was 0.26 eV (77%) in HSE06-D3(BJ), 0.21 eV (62%) in rev-vdW-DF2, 0.19 eV (57%) in RPBE. An apparent activation energy of sticking is only a rough measure of the saddle's energy from the gas. RPBE has no dispersion term, so can put a state that dispersion binds, as it does a large adsorbed molecule, far too high. The methods' agreement is therefore also counted without it. A value “on a cluster” is a hybrid's on the slab, corrected to the named method on a cluster that is cut from it, and so isn't independent of that hybrid's."], "members": [{"member": "Ge, at two bonded surface atoms (bare Ge and bare Ge)", "r²SCAN+rVV10": 0.7, "HSE06-D3(BJ)": 0.74, "rev-vdW-DF2": 0.77, "RPBE": 0.97, "ωB97M-V on a cluster": 0.86}, {"member": "Si, at two bonded surface atoms (bare Si and bare Si)", "note": "Its own record lists a doubt.", "r²SCAN+rVV10": 0.36, "CCSD(T) on a cluster": 0.58, "HSE06-D3(BJ)": 0.42, "rev-vdW-DF2": 0.3, "RPBE": 0.42, "ωB97M-V on a cluster": 0.68}], "agreement": {"margin": 0.03, "all methods but RPBE and ωB97M-V on a cluster and CCSD(T) on a cluster": {"on_each_member's_sign": {"agree": 2, "disagree": 0}, "on_each_pair's_order": {"agree": 1, "disagree": 0}}, "all methods": {"on_each_member's_sign": {"agree": 2, "disagree": 0}, "on_each_pair's_order": {"agree": 1, "disagree": 0}}, "HSE06-D3(BJ) against r²SCAN+rVV10": {"on_each_member's_sign": {"agree": 2, "disagree": 0}, "on_each_pair's_order": {"agree": 1, "disagree": 0}, "mean_difference": 0.05, "mean_absolute_difference_as_percent_of_the_mean_size": 9.4, "mean_absolute_difference_in_changes_between_members_as_percent_of_their_mean_size": 5.9}, "rev-vdW-DF2 against r²SCAN+rVV10": {"on_each_member's_sign": {"agree": 2, "disagree": 0}, "on_each_pair's_order": {"agree": 1, "disagree": 0}, "mean_difference": 0.005, "mean_absolute_difference_as_percent_of_the_mean_size": 12.3, "mean_absolute_difference_in_changes_between_members_as_percent_of_their_mean_size": 38.2}, "RPBE against r²SCAN+rVV10": {"on_each_member's_sign": {"agree": 2, "disagree": 0}, "on_each_pair's_order": {"agree": 1, "disagree": 0}, "mean_difference": 0.165, "mean_absolute_difference_as_percent_of_the_mean_size": 31.1, "mean_absolute_difference_in_changes_between_members_as_percent_of_their_mean_size": 61.8}, "ωB97M-V on a cluster against r²SCAN+rVV10": {"on_each_member's_sign": {"agree": 2, "disagree": 0}, "on_each_pair's_order": {"agree": 1, "disagree": 0}, "mean_difference": 0.24, "mean_absolute_difference_as_percent_of_the_mean_size": 45.3, "mean_absolute_difference_in_changes_between_members_as_percent_of_their_mean_size": 47.1}}}, {"quantity": "the saddle's energy from the gas, in eV", "methods_and_checks": ["Plane-wave PAW DFT on slabs in the DFT code, with no zero-point terms. A learned potential proposed the structures, r²SCAN+rVV10 converged them, and any other method is a single point on those. This sort of step missed our check against measurements. Against 3 measured activation energies of hydrides' and HCl's sticking on Si(001) and Ge(001), with zero-point terms added and the lowest of our mechanisms for each, r²SCAN+rVV10 was off by 0.33 eV on average (98% of their mean size), and too low in each. On the same structures the error was 0.26 eV (77%) in HSE06-D3(BJ), 0.21 eV (62%) in rev-vdW-DF2, 0.19 eV (57%) in RPBE. An apparent activation energy of sticking is only a rough measure of the saddle's energy from the gas. RPBE has no dispersion term, so can put a state that dispersion binds, as it does a large adsorbed molecule, far too high. The methods' agreement is therefore also counted without it. A value “on a cluster” is a hybrid's on the slab, corrected to the named method on a cluster that is cut from it, and so isn't independent of that hybrid's."], "members": [{"member": "Ge, at two bonded surface atoms (bare Ge and bare Ge)", "r²SCAN+rVV10": 0.25, "HSE06-D3(BJ)": 0.12, "rev-vdW-DF2": 0.4, "RPBE": 0.97, "ωB97M-V on a cluster": 0.33}, {"member": "Si, at two bonded surface atoms (bare Si and bare Si)", "note": "Its own record lists a doubt.", "r²SCAN+rVV10": -0.19, "CCSD(T) on a cluster": 0.05, "HSE06-D3(BJ)": -0.27, "rev-vdW-DF2": -0.21, "RPBE": 0.42, "ωB97M-V on a cluster": 0.08}], "agreement": {"margin": 0.03, "all methods but RPBE and ωB97M-V on a cluster and CCSD(T) on a cluster": {"on_each_member's_sign": {"agree": 2, "disagree": 0}, "on_each_pair's_order": {"agree": 1, "disagree": 0}}, "all methods": {"on_each_member's_sign": {"agree": 1, "disagree": 1}, "on_each_pair's_order": {"agree": 1, "disagree": 0}}, "HSE06-D3(BJ) against r²SCAN+rVV10": {"on_each_member's_sign": {"agree": 2, "disagree": 0}, "on_each_pair's_order": {"agree": 1, "disagree": 0}, "mean_difference": -0.105, "mean_absolute_difference_as_percent_of_the_mean_size": 47.7, "mean_absolute_difference_in_changes_between_members_as_percent_of_their_mean_size": 11.4}, "rev-vdW-DF2 against r²SCAN+rVV10": {"on_each_member's_sign": {"agree": 2, "disagree": 0}, "on_each_pair's_order": {"agree": 1, "disagree": 0}, "mean_difference": 0.065, "mean_absolute_difference_as_percent_of_the_mean_size": 38.6, "mean_absolute_difference_in_changes_between_members_as_percent_of_their_mean_size": 38.6}, "RPBE against r²SCAN+rVV10": {"on_each_member's_sign": {"agree": 1, "disagree": 1}, "on_each_pair's_order": {"agree": 1, "disagree": 0}, "mean_difference": 0.665, "mean_absolute_difference_as_percent_of_the_mean_size": 302.3, "mean_absolute_difference_in_changes_between_members_as_percent_of_their_mean_size": 25.0}, "ωB97M-V on a cluster against r²SCAN+rVV10": {"on_each_member's_sign": {"agree": 1, "disagree": 1}, "on_each_pair's_order": {"agree": 1, "disagree": 0}, "mean_difference": 0.175, "mean_absolute_difference_as_percent_of_the_mean_size": 79.5, "mean_absolute_difference_in_changes_between_members_as_percent_of_their_mean_size": 43.2}}}, {"quantity": "the adsorption energy, in eV", "methods_and_checks": ["Plane-wave PAW DFT on slabs in the DFT code, with no zero-point terms. A learned potential proposed the structures, r²SCAN+rVV10 converged them, and any other method is a single point on those. This sort of step missed our check against measurements. Against 3 measured activation energies of hydrides' and HCl's sticking on Si(001) and Ge(001), with zero-point terms added and the lowest of our mechanisms for each, r²SCAN+rVV10 was off by 0.33 eV on average (98% of their mean size), and too low in each. On the same structures the error was 0.26 eV (77%) in HSE06-D3(BJ), 0.21 eV (62%) in rev-vdW-DF2, 0.19 eV (57%) in RPBE. An apparent activation energy of sticking is only a rough measure of the saddle's energy from the gas. RPBE has no dispersion term, so can put a state that dispersion binds, as it does a large adsorbed molecule, far too high. The methods' agreement is therefore also counted without it. A value “on a cluster” is a hybrid's on the slab, corrected to the named method on a cluster that is cut from it, and so isn't independent of that hybrid's."], "members": [{"member": "Ge, at two bonded surface atoms (bare Ge and bare Ge)", "r²SCAN+rVV10": -0.45, "HSE06-D3(BJ)": -0.62, "rev-vdW-DF2": -0.38, "RPBE": 0.21, "ωB97M-V on a cluster": -0.53}, {"member": "Si, at two bonded surface atoms (bare Si and bare Si)", "note": "Its own record lists a doubt.", "r²SCAN+rVV10": -0.54, "CCSD(T) on a cluster": -0.53, "HSE06-D3(BJ)": -0.69, "rev-vdW-DF2": -0.52, "RPBE": 0.16, "ωB97M-V on a cluster": -0.6}], "agreement": {"margin": 0.03, "all methods but RPBE and ωB97M-V on a cluster and CCSD(T) on a cluster": {"on_each_member's_sign": {"agree": 2, "disagree": 0}, "on_each_pair's_order": {"agree": 1, "disagree": 0}}, "all methods": {"on_each_member's_sign": {"agree": 0, "disagree": 2}, "on_each_pair's_order": {"agree": 1, "disagree": 0}}, "HSE06-D3(BJ) against r²SCAN+rVV10": {"on_each_member's_sign": {"agree": 2, "disagree": 0}, "on_each_pair's_order": {"agree": 1, "disagree": 0}, "mean_difference": -0.16, "mean_absolute_difference_as_percent_of_the_mean_size": 32.3, "mean_absolute_difference_in_changes_between_members_as_percent_of_their_mean_size": 22.2}, "rev-vdW-DF2 against r²SCAN+rVV10": {"on_each_member's_sign": {"agree": 2, "disagree": 0}, "on_each_pair's_order": {"agree": 1, "disagree": 0}, "mean_difference": 0.045, "mean_absolute_difference_as_percent_of_the_mean_size": 9.1, "mean_absolute_difference_in_changes_between_members_as_percent_of_their_mean_size": 55.6}, "RPBE against r²SCAN+rVV10": {"on_each_member's_sign": {"agree": 0, "disagree": 2}, "on_each_pair's_order": {"agree": 1, "disagree": 0}, "mean_difference": 0.68, "mean_absolute_difference_as_percent_of_the_mean_size": 137.4, "mean_absolute_difference_in_changes_between_members_as_percent_of_their_mean_size": 44.4}, "ωB97M-V on a cluster against r²SCAN+rVV10": {"on_each_member's_sign": {"agree": 2, "disagree": 0}, "on_each_pair's_order": {"agree": 1, "disagree": 0}, "mean_difference": -0.07, "mean_absolute_difference_as_percent_of_the_mean_size": 14.1, "mean_absolute_difference_in_changes_between_members_as_percent_of_their_mean_size": 22.2}}}, {"quantity": "the reaction energy, in eV", "methods_and_checks": ["Plane-wave PAW DFT on slabs in the DFT code, with no zero-point terms. A learned potential proposed the structures, r²SCAN+rVV10 converged them, and any other method is a single point on those. This sort of step missed our check against measurements. Against 3 measured activation energies of hydrides' and HCl's sticking on Si(001) and Ge(001), with zero-point terms added and the lowest of our mechanisms for each, r²SCAN+rVV10 was off by 0.33 eV on average (98% of their mean size), and too low in each. On the same structures the error was 0.26 eV (77%) in HSE06-D3(BJ), 0.21 eV (62%) in rev-vdW-DF2, 0.19 eV (57%) in RPBE. An apparent activation energy of sticking is only a rough measure of the saddle's energy from the gas. RPBE has no dispersion term, so can put a state that dispersion binds, as it does a large adsorbed molecule, far too high. The methods' agreement is therefore also counted without it. A value “on a cluster” is a hybrid's on the slab, corrected to the named method on a cluster that is cut from it, and so isn't independent of that hybrid's."], "members": [{"member": "Ge, at two bonded surface atoms (bare Ge and bare Ge)", "r²SCAN+rVV10": -1.91, "HSE06-D3(BJ)": -2.1, "rev-vdW-DF2": -1.5, "RPBE": -0.9}, {"member": "Si, at two bonded surface atoms (bare Si and bare Si)", "note": "Its own record lists a doubt.", "r²SCAN+rVV10": -2.65, "HSE06-D3(BJ)": -2.78, "rev-vdW-DF2": -2.42, "RPBE": -1.78}], "agreement": {"margin": 0.03, "all methods but RPBE": {"on_each_member's_sign": {"agree": 2, "disagree": 0}, "on_each_pair's_order": {"agree": 1, "disagree": 0}}, "all methods": {"on_each_member's_sign": {"agree": 2, "disagree": 0}, "on_each_pair's_order": {"agree": 1, "disagree": 0}}, "HSE06-D3(BJ) against r²SCAN+rVV10": {"on_each_member's_sign": {"agree": 2, "disagree": 0}, "on_each_pair's_order": {"agree": 1, "disagree": 0}, "mean_difference": -0.16, "mean_absolute_difference_as_percent_of_the_mean_size": 7.0, "mean_absolute_difference_in_changes_between_members_as_percent_of_their_mean_size": 8.1}, "rev-vdW-DF2 against r²SCAN+rVV10": {"on_each_member's_sign": {"agree": 2, "disagree": 0}, "on_each_pair's_order": {"agree": 1, "disagree": 0}, "mean_difference": 0.32, "mean_absolute_difference_as_percent_of_the_mean_size": 14.0, "mean_absolute_difference_in_changes_between_members_as_percent_of_their_mean_size": 24.3}, "RPBE against r²SCAN+rVV10": {"on_each_member's_sign": {"agree": 2, "disagree": 0}, "on_each_pair's_order": {"agree": 1, "disagree": 0}, "mean_difference": 0.94, "mean_absolute_difference_as_percent_of_the_mean_size": 41.2, "mean_absolute_difference_in_changes_between_members_as_percent_of_their_mean_size": 18.9}}}]}